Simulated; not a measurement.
{"formula": "CeRu4P12", "space_group": "Im-3", "property": "each d shell's own U and V, and the gap and moments with them", "method": {"name": "linear response for U and V in r²SCAN, starting from the crystal as relaxed in r²SCAN", "program": "dft", "settings": {"element": "Ru"}, "run_in": "r²SCAN+U+V", "in_general": "U, the repulsion within a d shell, and V, that with the ligands' p shells, come from their occupations' response to shifted levels, self-consistently in r²SCAN, on the ground state's structure and magnetic order. A U belongs to its functional and orbitals, here the 2+ ions'. Gaps missed measured ones by 0.4 eV on average in chlorides, bromides and chalcogenides, and 1 in oxides. MnF₂'s is over 3 eV too narrow. The DFT code calculates the states, their responses and each U and V. Our own scripts take means, gaps and orbitals' shares from its outputs, and the middle of any V that it gives only as a range."}, "caution": "Some of these results are doubtful; see the notes after them.", "structure": {"cell": {"a": 8.065}, "sites": [["Ce", "2a", 0, 0, 0], ["Ru", "8c", 0.25, 0.25, 0.25], ["P", "24g", 0, 0.1436, 0.3567]], "relaxed_in": "r²SCAN", "starting_structure": "a calculated one from the Materials Project"}, "values": {"mean_U_by_linear_response_in_r²SCAN_in_eV": null, "mean_V_to_the_ligands_by_linear_response_in_r²SCAN_in_eV": null, "band_gap_by_r²SCAN+U+V_in_eV": null, "band_gap_by_r²SCAN+U_with_its_own_U_and_no_V_in_eV": null, "largest_moment_of_an_atom_by_r²SCAN+U+V_in_μB": null}, "notes_on_the_results": {"notes": ["Linear response in the DFT code, in r²SCAN, gives this crystal no U. With a first guess of U, 5 eV on Ru, the lowest state that was found in this cell has moments, and a gap of under 0.3 eV or none. The f electrons of Ce have no U, which may be why. In our tests the response of a magnetic metal seldom gave a sound U."], "on_the_method": {"caveats": ["The f electrons of Ce have no U, which may be why. In our tests the response of a magnetic metal seldom gave a sound U."]}}, "run_times": {"this_calculation": ["r²SCAN+U+V ground-state search (34 atoms, 2×2×2 k-mesh, spin-polarised): 2.9 min on 32 vCPUs (AMD EPYC)."]}}